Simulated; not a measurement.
{"formula": "C2H8N10O4", "space_group": "P2_1/c", "property": "effective masses", "method": {"name": "r²SCAN+rVV10 without spin–orbit coupling or phonons, as the bare bands' conductivity masses, averaged over each edge's carriers at 300 K", "program": "The DFT code and BoltzTraP2 26.3.1"}, "notes": ["A carrier's mass is the harmonic mean over directions.", "The distance to the next band is the least at one k-point, among the states within 0.1 eV of the edge.", "Coordinates of k are in the reciprocal axes of the conventional cell.", "The remaining notes are on the crystal's structure and ground state.", "In a crystal of molecules, the gap in r²SCAN+rVV10 was typically 35 to 45% narrower than by G₀W₀ in our tests."], "structure": {"cell": {"a": 5.509, "b": 11.305, "c": 6.35, "beta": 95.93}, "sites": [["C", "4e", 0.1028, 0.0331, 0.4735], ["H", "4e", 0.0327, 0.1624, 0.8732], ["H", "4e", 0.1971, 0.5645, 0.4534], ["H", "4e", 0.2758, 0.6939, 0.3475], ["H", "4e", 0.4399, 0.6397, 0.5654], ["O", "4e", 0.1153, 0.7135, 0.6094], ["O", "4e", 0.2648, 0.0926, 0.8231], ["N", "4e", 0.1738, 0.0522, 0.2819], ["N", "4e", 0.2624, 0.0879, 0.6166], ["N", "4e", 0.2655, 0.6482, 0.486], ["N", "4e", 0.3768, 0.1176, 0.3133], ["N", "4e", 0.4333, 0.1399, 0.5143]], "relaxed_in": "r²SCAN+rVV10", "starting_structure": "a measured one from the Crystallography Open Database"}, "values": {"electron_mass_mₑ": 11, "electron_masses_by_direction_mₑ": {"at 16° from [10−1]": 7.5, "at 23° from the normal to the bc plane": 13, "along b": 15}, "electron_density_of_states_mass_mₑ": 14, "effective_density_of_conduction_states_at_300_K_per_cm3": 1.3e+21, "conduction_bottom_at": "near k = (0.5, 0, −0.33)", "distance_to_the_next_conduction_band_eV": 0.0, "hole_mass_mₑ": 13, "hole_masses_by_direction_mₑ": {"at 12° from [101]": 8.0, "along b": 16, "at 4° from [10−1]": 23}, "hole_density_of_states_mass_mₑ": 16, "effective_density_of_valence_states_at_300_K_per_cm3": 1.5e+21, "valence_top_at": "near k = (0.07, 0, 0.35)", "distance_to_the_next_valence_band_eV": 0.0}, "ground_state": {"method": "r²SCAN+rVV10", "program": "dft", "energy_above_hull_meV_per_atom": 495, "magnetic_order": "none"}, "notes_on_the_results": {"on_the_method": {"known_error": "We have no test on crystals of molecules or on bands as narrow as its electrons' and holes', whose masses depend strongly on the functional, and whose real carriers often hop as small polarons."}}, "run_times": {"this_property": ["r²SCAN+rVV10 single point with band energies, 6 runs (48 atoms, 24 k-points): from 6 s (bands at 2 k-points) to 64 s (bands at 320 k-points) on 16 vCPUs (AMD EPYC), summing to 2.5 min.", "BoltzTraP2, band interpolation and Boltzmann transport (48 atoms, 6 bands, 351 irreducible k-points): 6 s on 4 vCPUs (AMD EPYC).", "Together these used 41 vCPU-minutes."]}}